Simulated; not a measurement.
{"formula": "Ag5Fe2F12", "space_group": "C2/m", "property": "relaxed structure and formation energy", "method": {"name": "r²SCAN+U (U = 2.5 eV on Fe)", "program": "dft", "known_error": "On oxides and halides with a U in our tests, it missed measured formation enthalpies by 0.03 eV per atom and volumes by 1% on average. Its competing phases and elements may have used any of our builds. Put on one zero, their energies agreed within 0.13 meV per atom in nine of ten, but about one magnetic run in fifty ended in another state."}, "notes": ["The hull is built from a list of measured and predicted phases of these elements, in the same method. Most of those were relaxed by a learned potential and then loosely by DFT, which in a few left the potential's cell as it was.", "The energies of the metals with a U, and of O₂, F₂ and Cl₂, each have a shift that is fitted to measured formation enthalpies.", "In our tests on fluorides of Cr and Co, the method favoured the metal's higher valence by about 0.2 eV per metal atom, which bears on the energy above the hull.", "A label such as Ag1 counts that element's sites, in the structure's order.", "The formation energy is relative to fcc Ag, Fe's fitted energy and F₂'s fitted energy.", "Our list of phases has no other structure of this formula, so none was compared.", "Its gap is called direct or indirect in the zone of the magnetic cell, which is twice as large as the crystal's primitive cell and folds its bands.", "r²SCAN+U can choose the wrong magnetic order, or give one to a crystal that really has none."], "caution": "Some of these results are doubtful; see the notes after them.", "structure": {"cell": {"a": 12.744, "b": 6.133, "c": 7.426, "beta": 108.82}, "sites": [["Ag", "2a", 0, 0, 0], ["Ag", "4i", 0.2891, 0, 0.0987], ["Ag", "4i", 0.3011, 0, 0.6925], ["Fe", "4h", 0, 0.2512, 0.5], ["F", "4i", 0.0042, 0, 0.669], ["F", "4i", 0.4966, 0, 0.3227], ["F", "8j", 0.1317, 0.2344, 0.0583], ["F", "8j", 0.1553, 0.2645, 0.5774]], "relaxed_in": "r²SCAN+U (U = 2.5 eV on Fe)", "before_relaxation": {"source": "a calculated one from the Alexandria database", "space_group": "C2/m", "cell": {"a": 13.021, "b": 6.202, "c": 7.672, "beta": 109.21}, "sites": [["Ag", "2a", 0, 0, 0], ["Ag", "4i", 0.289, 0, 0.0923], ["Ag", "4i", 0.3017, 0, 0.6896], ["Fe", "4h", 0, 0.2497, 0.5], ["F", "4i", 0.0057, 0, 0.6684], ["F", "4i", 0.4948, 0, 0.3267], ["F", "8j", 0.1347, 0.2355, 0.061], ["F", "8j", 0.1538, 0.2616, 0.5734]]}}, "values": {"formation_energy_eV_per_atom": -1.786, "energy_above_hull_meV_per_atom": 52, "band_gap_eV": 0.61, "gap_is_direct": false, "least_direct_gap_eV": 0.71, "density_g_per_cm3": 5.31, "volume_Å3_per_atom": 14.46, "magnetic_order": "antiferromagnetic", "kind_of_order_is_decided_in_this_method": true, "net_moment_μB_per_formula_unit": 0.0, "dimensions_of_bonding": 3, "is_polar": false, "nearest_neighbours_Å": {"Fe–F": 1.88, "Ag–F": 2.14}, "neighbours": {"Ag1": "6 F (4 at 2.14 and 2 at 2.48 Å) [AgF₆ octahedron, uneven bonds, angles 84 to 96°]", "Ag2 and Ag3": "7 F at 2.41 to 2.70 Å and 1 Ag at 3.07 Å", "Fe": "6 F (2 at 1.88, 2 at 1.98 and 2 at 2.01 Å) [FeF₆ octahedron, angles 78 to 101°]", "F1": "2 Fe at 1.98 Å (102° apart) and 1 Ag at 2.48 Å", "F2": "2 Fe at 2.01 Å (99° apart) and 2 Ag at 2.62 and 2.63 Å", "F3": "4 Ag (1 at 2.14 and 3 at 2.41 Å)", "F4": "1 Fe at 1.88 Å and 3 Ag (1 at 2.41, 1 at 2.67 and 1 at 2.70 Å)"}, "shortest_distances_of_other_pairs_Å": {"Fe–Fe": 3.05, "Ag–Fe": 3.62}, "lowest_mixture_of_other_formulas": [{"formula": "Ag2FeF5", "space_group": "Immm", "share_of_atoms": 0.842, "formation_energy_eV_per_atom": -1.932, "structure_is_by_analogy": true}, {"formula": "AgF2", "space_group": "Pbca", "share_of_atoms": 0.158, "formation_energy_eV_per_atom": -1.342, "structure_is_from": "the Materials Project"}], "energy_above_that_mixture_meV_per_atom": 52}, "notes_on_the_results": {"notes": ["DFT reaches this structure both by itself and after a learned potential has taken the relaxation's first steps. No distortion of lower symmetry was looked for, except any that an order of spins or orbitals brings, so the crystal may be unstable against one.", "Through its 6 F, Ag1 shares edges with 2 Ag, and corners with 8 Ag (Ag–F–Ag 132 to 141°) and 4 Fe. Through its 7 F, Ag2 shares edges with 7 Ag and 2 Fe, and corners with 3 Ag. Through its 7 F, Ag3 shares edges with 6 Ag and 2 Fe, and corners with 3 Ag and 2 Fe. Through its 6 F, Fe shares edges with 4 Ag and 2 Fe, and corners with 4 Ag.", "Occupations of the d shells' natural orbitals, out of 1 for each spin, with U = 2.5 eV on Fe: Fe, majority 1.00, 0.99 × 4 and minority 0.23, 0.18, 0.11, 0.10, 0.06.", "The crystal has moments on Ag, which has no U, and in our tests on such compounds the gap in r²SCAN+U was typically a third of HSE06's."]}, "run_times": {"relaxation_and_ground_state": ["The learned potential PET-OMat, first guess at the structure, which DFT may not use (19 atoms): 17 s on 4 vCPUs (AMD EPYC).", "r²SCAN+U single point, 6 runs (19 atoms): from 15 s (72 k-points, light settings) to 27 s (36 k-points, spin-polarised) on 4 vCPUs (AMD EPYC), summing to 2.2 min.", "r²SCAN+U single point, 26 runs (spin-polarised): from 10 s (19 atoms, 72 k-points, light settings) to 62 s (38 atoms, 90 k-points) on 16 vCPUs, summing to 13 min.", "r²SCAN+U search for the lowest filling of the orbitals, 2 runs (19 atoms, spin-polarised, light settings): 37 s (12 k-points) and 38 s (15 k-points) on 4 vCPUs (AMD EPYC).", "r²SCAN+U relaxation, 6 runs (spin-polarised): from 16 s (19 atoms, 72 k-points, 2 steps) to 48 s (38 atoms, 36 k-points, 5 steps) on 16 vCPUs (AMD EPYC), summing to 3.2 min.", "r²SCAN+U single point with band energies, 2 runs (38 atoms, 90 k-points, spin-polarised): 82 s (bands at 60 k-points) and 2.6 min (bands at 156 k-points) on 16 vCPUs (AMD EPYC).", "Together these used 5.6 vCPU-hours."]}}